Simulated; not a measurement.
{"formula": "CdAl2Se4", "space_group": "I-4", "property": "large polarons", "method": {"name": "r²SCAN+rVV10, by Fröhlich's model and Feynman's solution of it, from the band masses, the Born charges and the vibrations at Γ, with the response to a field in r²SCAN", "program": "dft", "known_error": "In our tests on six simple semiconductors and halides, the electrons' coupling lay within 20% of the value that follows from measurements in five (listed by Devreese, arXiv:cond-mat/0004497) and was half of it in CuCl (whose measured phonon we took from memory), and holes, edges of d or f bands and compounds of Pb, Bi or Po weren't tested."}, "notes": ["Spin–orbit coupling is left out. Where an edge is made of the levels of Se, other than s levels, it can change that carrier's mass severalfold, and the other values change with the mass.", "Masses are in electron masses, at the polar phonons' energy from each band edge, and α is the Fröhlich coupling. The model leaves out short-range forces, which can trap a carrier whatever its α.", "Here k is in the reciprocal vectors of the cell that is given.", "The remaining notes are on the crystal's structure and ground state.", "The gap in r²SCAN+rVV10 is typically 20 to 30% too narrow, by our tests."], "caution": "The crystal's structure or ground state is in some doubt; see the notes after the results.", "values": {"electron_frohlich_coupling": 0.602, "electron_polaron_binding_meV": 19, "electron_polaron_mass_m_e": 0.24, "hole_frohlich_coupling": null, "hole_polaron_binding_meV": null, "hole_polaron_mass_m_e": null, "mean_longitudinal_polar_phonon_meV": 31}, "structure": {"cell": {"a": 5.774, "c": 10.72}, "sites": [["Cd", "2a", 0, 0, 0], ["Al", "2b", 0, 0, 0.5], ["Al", "2c", 0, 0.5, 0.25], ["Se", "8g", 0.2343, 0.228, 0.3623]], "relaxed_in": "r²SCAN+rVV10", "starting_structure": "a measured one from the Crystallography Open Database"}, "ground_state": {"method": "r²SCAN+rVV10", "program": "dft", "energy_above_hull_meV_per_atom": 0, "magnetic_order": "none"}, "notes_on_the_results": {"notes": ["ε∞ is 5.61 and ε₀ is 8.40, and 1/ε∞ − 1/ε₀, as a mean over directions, is 0.0594. The longitudinal polar modes that screen most lie between 9 and 50 meV. One mean stands for them only roughly.", "Electrons, at Γ: the conductivity mass is 0.21, and α uses ⟨√m⟩² = 0.22. Summed over the polar modes, α is 0.60, and with a mean phonon of 31 meV the length √(ħ/2mω) is 23.7 Å. The polaron is bound by 19.0 meV, and its mass is 0.24.", "Holes, at Γ: the conductivity mass is 0.95, and α uses ⟨√m⟩² = 1.2, over 2 bands. Summed over the polar modes, α is 1.44, and with a mean phonon of 31 meV the length √(ħ/2mω) is 9.9 Å. The polaron is bound by 46.0 meV, and its mass is 1.2. By direction and band, the masses run from about 0.22 to 7.0 or more, so one mass stands for them only roughly. None of these numbers for the holes counts as a value, since in r²SCAN+rVV10 another valley at a point near k = (0.24, 0, 0.43), or a flat stretch of the band, lies within 0.05 eV of their edge, and the model leaves that out.", "The remaining notes are on the crystal's structure and ground state.", "Learned potentials relaxed some other structures of this formula and put them higher, and DFT didn't calculate them, so one may still be lower."]}, "run_times": {"this_property": ["r²SCAN+rVV10 finite-difference Γ-point phonons with their ground state (7 atoms, 5×5×5 k-mesh): 41 s on 16 vCPUs (AMD EPYC).", "r²SCAN DFPT permittivity and Born charges with their ground state (7 atoms, 5×5×5 k-mesh, further k-points of its own for the field's response): 24 s on 16 vCPUs (AMD EPYC).", "r²SCAN+rVV10 single point with band energies, 3 runs (7 atoms, 4×4×4 k-mesh): from 7 s (bands at 15 k-points) to 15 s (bands at 49 k-points) on 4 vCPUs (AMD EPYC), summing to 31 s.", "Together these used 19 vCPU-minutes."]}}